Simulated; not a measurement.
{"formula": "YPd3Ga2", "space_group": "P6_3/mmc", "property": "orbital make-up of the electronic states", "method": {"name": "r²SCAN, with Löwdin's projections of the states", "program": "our DFT code", "known_error": "In our tests on 61 crystals, our DFT code and VASP agreed within 0.05 eV on a centre and 1 point on a share nine times in ten, but another choice of orbitals often changes a share by 10 to 60% of itself, and typically moves a centre by 0.1 eV, or by 0.3 for an early metal's d and 0.7 for a metal's p."}, "notes": ["Our DFT code projects the states on free atoms' orbitals, made orthogonal by Löwdin's method, and our own script averages over energy, so counts and shares are approximate.", "A shell's centre is the mean energy of the middle 80% of its filled states, over all its element's atoms, and its marks are the means around their 10% and 90% points. Its count includes its share of the bonds, so a formally empty shell has one too.", "Energies are from the Fermi level, and states are counted down to −12 eV, or −17 for Y 4d, Ga 4s and Ga 4p. A shell may have gaps between its marks, so its centre is a mean and needn't be a level. Weight in a distant band can pull a mark far out, and the centre too.", "Densities of states are of both spins, and are converged to about 5%, except beside narrow peaks and in dips. Those at the Fermi level are averaged over about 0.1 eV, so beside a steep edge they take in its tail.", "The rest of the states lies in shells that aren't named, such as most elements' outer s, or in no orbital, as between the atoms. Most metals' empty p shells aren't projected on, so their neighbours' counts and shares take in part of that weight.", "The d shell of Y is wide enough to take in part of the neighbours' states, so its weight in the filled states and at the Fermi level can be too high."], "caution": "The crystal's structure or ground state is in some doubt; see the notes after the results.", "structure": {"cell": {"a": 4.367, "c": 12.423}, "sites": [["Y", "2b", 0, 0, 0.25], ["Pd", "2a", 0, 0, 0], ["Pd", "4f", "1/3", "2/3", 0.1234], ["Ga", "4f", "1/3", "2/3", 0.5843]], "relaxed_in": "r²SCAN", "starting_structure": "a calculated one from the Alexandria database"}, "values": {"filled_shells": {"Y 4d": {"electrons_per_atom": 1.9, "centre_eV": -2.77, "lower_mark_eV": -6.2, "upper_mark_eV": -0.4}, "Pd 4d": {"electrons_per_atom": 9.3, "centre_eV": -3.56, "lower_mark_eV": -5.1, "upper_mark_eV": -2.2}, "Ga 4s": {"electrons_per_atom": 1.2, "centre_eV": -6.92, "lower_mark_eV": -9.0, "upper_mark_eV": -1.9}, "Ga 4p": {"electrons_per_atom": 2.2, "centre_eV": -3.3, "lower_mark_eV": -6.4, "upper_mark_eV": -0.5}}, "states_at_the_fermi_level_per_eV_per_atom": 0.39, "mean_states_per_eV_per_atom_in_ranges_from_the_fermi_level": {"−1.5 to 0 eV": 0.41, "−0.3 to 0 eV": 0.37, "0 to 0.3 eV": 0.43, "0 to 1.5 eV": 0.41}, "shares_at_the_fermi_level_percent": {"Ga 4p": 31, "Pd 4d": 30, "Y 4d": 24, "Ga 4s": 6, "the rest": 10}, "states_at_the_fermi_level_per_eV_per_atom_of_its_element": {"Y 4d": 0.56, "Pd 4d": 0.24, "Ga 4s": 0.065, "Ga 4p": 0.36}}, "ground_state": {"method": "r²SCAN", "program": "our DFT code", "energy_above_hull_meV_per_atom": 0, "magnetic_order": "none"}, "notes_on_the_results": {"notes": ["Within 1.5 eV of the Fermi level the density of states, per eV and atom and averaged over about 0.1 eV, is highest (0.50) at +0.65 eV. Within 1.5 eV of the Fermi level it is lowest (0.33) at +1.25 eV.", "The remaining notes are on the crystal's structure and ground state.", "Learned potentials relaxed some other structures of this formula and put them higher, and DFT didn't calculate them, so one may still be lower."]}, "run_times": {"this_property": ["Our DFT code, r²SCAN single point with density of states (12 atoms, 243 k-points, 1,734-point k-mesh for the density of states): 17 s on 16 vCPUs (AMD EPYC)."]}}